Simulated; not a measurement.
{"formula": "Ag2GaAlS4", "space_group": "I-4", "property": "point defect", "of": {"defect": "Sr on Ag's site", "site": ["Ag", "2c", 0, 0.5, 0.25]}, "method": {"name": "r²SCAN supercell at one k-point, searched from several starting structures in PBEsol, corrected for its size, and set against HSE06's band edges", "program": "VASP 6.6.1, with our DFT code for the band edges and the permittivity, and pydefect 0.10.1 for the correction", "known_error": "Twenty donors' levels were 0.15 eV from measured ones on average, but the seven deeper than 0.1 eV were 0.4 off and the worst 1.4; formation energies were 0.5 eV off for Schottky and Frenkel pairs, nearly all in halides, and a like calculation of neutral oxygen vacancies was 0.8 eV off."}, "notes": ["Charges from +1 to −1 were calculated, in a supercell of 48 atoms whose images lie 10.5 Å apart. There, at one mean-value k-point, away from Γ, VASP relaxed eleven defect structures with PBEsol, and then, with r²SCAN, the best at each charge that the defect held. A relaxation stops, often at its first step in the second functional, once it is predicted to gain under 4 meV more in the first or 8 meV in the second, and that gain is counted. One that runs out of steps may have up to 50 meV left. The size correction (after Kumagai and Oba) uses a static permittivity of 8.2 to 8.3 by axis. Of two sites it is on the one that is lowest at a charge of +1, by 0.02 eV in PBEsol. Its other charges were started only there, and on another site its levels may differ.", "The remaining notes are on the crystal's structure and ground state.", "r²SCAN puts Cu's and Ag's filled d levels too high, so such a compound's gap is typically 0.6 to 1.1 eV too narrow, and can close."], "caution": "Some of these results are doubtful; see the notes after them.", "structure": {"cell": {"a": 5.745, "c": 10.36}, "sites": [["Ag", "2a", 0, 0, 0], ["Ag", "2c", 0, 0.5, 0.25], ["Ga", "2b", 0, 0, 0.5], ["Al", "2d", 0, 0.5, 0.75], ["S", "8g", 0.2078, 0.2514, 0.6262]], "relaxed_in": "r²SCAN", "starting_structure": "a calculated one from the Open Quantum Materials Database"}, "values": {"host_band_gap_eV": 2.71, "stable_charges": [1, 0], "transition_levels": [{"charges": "+1/0", "above_valence_band_eV": 2.66, "below_conduction_band_eV": 0.05, "kind": "shallow donor"}], "formation_energy_with_fermi_level_at_valence_band_top_eV": {"+1": 0.08, "0": 2.74, "-1": 5.84}, "formation_energy_with_fermi_level_in_mid_gap_eV": 1.43, "growth_for_these_energies": {"favours_the_defect": "most", "chemical_potentials_from_elements_at_0_K_eV": {"Sr": -4.61, "Ag": 0.0}, "in_equilibrium_with": ["elemental Ag", "solid AgGaS₂ from the Materials Project", "solid SrAl₂S₄ from the Materials Project"]}}, "ground_state": {"method": "r²SCAN", "program": "our DFT code", "energy_above_hull_meV_per_atom": 1, "magnetic_order": "none"}, "notes_on_the_results": {"notes": ["Aligned by the mean electrostatic potential, HSE06's valence-band top lies 0.52 eV below r²SCAN's, and its conduction-band bottom 0.17 eV above r²SCAN's, whose gap is 2.02 eV with the supercell's settings. Unless it is said below, a deep level stays put while those edges move, so its depth changes by that edge's shift.", "The level (+1/0) is shallow: no deeper state of its electron was found by a search that began in PBEsol, and a hydrogen-like model with a calculated band mass of 0.22 free-electron masses binds it by roughly 0.045 eV. No negative state was found to be stable in the gap (though the crossing (+1/−1) lies only 0.18 eV inside the conduction band).", "At a charge of +1, it has 4 S at 2.80 Å, where Ag had 4 S at 2.56 Å.", "At a charge of −1 it or the atoms near it can rearrange, but the best such structure that was found misses being stable by 0.40 eV where it comes nearest: it has 5 S at 2.84 to 3.15 Å, where Ag had 4 S at 2.56 Å, and lies 0.3 Å off the site, and one S atom has moved 1.5 Å towards the defect's site.", "These energies put the crystal 1 meV per atom above its competing phases of other formulas, which is within the functional's error, so it is taken as level with them, which narrows the chemical potentials' range or fixes them.", "At a charge of −1 the extra electrons spread widely from each of the search's usual starting structures that settled in PBEsol, whose conduction band lies too low. So four distorted starting structures were relaxed again at a k-point where that band lies 0.49 eV higher. The lowest structure that kept those electrons localised was relaxed in r²SCAN at the usual k-point, and kept them there too.", "Only the nearest neighbours are listed, so longer bonds may be left out. HSE06 often makes so wide a gap too narrow, by a few tenths of an eV or, in the widest, by over 2 eV, so levels may lie further from one edge or both than is given, and one just inside the true gap may be missed. The edges' error also passes into the formation energies of charged states, and of those with a shallow or localised carrier."]}, "run_times": {"this_property": ["Our DFT code, r²SCAN single point (8 atoms, 4×4×4 k-mesh): 5 s on 4 vCPUs (Intel Xeon 6975P-C).", "Our DFT code, HSE06 single point with band energies (8 atoms, 4×4×4 k-mesh, bands at 2 k-points): 46 s on 16 vCPUs (AMD EPYC).", "Our DFT code, r²SCAN single point with band energies (8 atoms, 5×5×5 k-mesh, bands at 4 k-points): 10 s on 4 vCPUs (AMD EPYC).", "Our DFT code, r²SCAN DFPT Γ-point phonons, permittivity and Born charges with their ground state (8 atoms, 5×5×5 k-mesh, further k-points of its own for the field's response): 37 s on 16 vCPUs (AMD EPYC).", "pydefect, finite-size charge corrections, 14 runs: 2 to 4 s each on 4 vCPUs, summing to 35 s.", "Its runs, timed or not, include those on the perfect crystal, and any on an element, but not those behind its hull of competing phases."]}}